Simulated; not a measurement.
{"formula": "CaInSb", "space_group": "Cmcm", "property": "orbital make-up of the electronic states", "method": {"name": "r²SCAN+rVV10, with Löwdin's projections of the states", "program": "our DFT code", "known_error": "In our tests on 61 crystals, our DFT code and VASP agreed within 0.05 eV on a centre and 1 point on a share nine times in ten, but another choice of orbitals often changes a share by 10 to 60% of itself, and typically moves a centre by 0.1 eV, or by 0.3 for an early metal's d and 0.7 for a metal's p."}, "notes": ["Our DFT code projects the states on free atoms' orbitals, made orthogonal by Löwdin's method, and our own script averages over energy, so counts and shares are approximate.", "A shell's centre is the mean energy of the middle 80% of its filled states, over all its element's atoms, and its marks are the means around their 10% and 90% points. Its count includes its share of the bonds, so a formally empty shell has one too.", "Energies are from the Fermi level, and states are counted down to −17 eV. A shell may have gaps between its marks, so its centre is a mean and needn't be a level. Weight in a distant band can pull a mark far out, and the centre too.", "Densities of states are of both spins, and are converged to about 5%, except beside narrow peaks and in dips. Those at the Fermi level are averaged over about 0.1 eV, so beside a steep edge they take in its tail.", "The rest of the states lies in shells that aren't named, such as most elements' outer s, or in no orbital, as between the atoms. Most metals' empty p shells aren't projected on, so their neighbours' counts and shares take in part of that weight.", "The empty d shell of Ca is projected on for the shares, and not for the counts.", "The d shell of Ca is wide enough to take in part of the neighbours' states, so its weight at the Fermi level can be too high.", "These states are calculated without spin–orbit coupling, which would split In 5p and Sb 5p."], "values": {"filled_shells": {"In 5s": {"electrons_per_atom": 1.1, "centre_eV": -6.54, "lower_mark_eV": -10.0, "upper_mark_eV": -3.2}, "In 5p": {"electrons_per_atom": 2.1, "centre_eV": null, "lower_mark_eV": null, "upper_mark_eV": -1.4}, "Sb 5s": {"electrons_per_atom": 1.6, "centre_eV": -9.69, "lower_mark_eV": -10.5, "upper_mark_eV": -6.5}, "Sb 5p": {"electrons_per_atom": 4.3, "centre_eV": -2.67, "lower_mark_eV": -4.9, "upper_mark_eV": -1.5}}, "states_at_the_fermi_level_per_eV_per_atom": 0.065, "mean_states_per_eV_per_atom_in_ranges_from_the_fermi_level": {"−1.5 to 0 eV": 0.14, "−0.3 to 0 eV": 0.033, "0 to 0.3 eV": 0.24, "0 to 1.5 eV": 0.45}, "shares_at_the_fermi_level_percent": {"Ca 3d": 35, "In 5p": 21, "In 5s": 17, "Sb 5p": 14, "Sb 5s": 1, "the rest": 12}, "states_at_the_fermi_level_per_eV_per_atom_of_its_element": {"Ca 3d": 0.069, "In 5s": 0.033, "In 5p": 0.041, "Sb 5s": 0.001, "Sb 5p": 0.028}}, "structure": {"cell": {"a": 4.26, "b": 17.456, "c": 4.955}, "sites": [["Ca", "4c", 0, 0.1674, 0.25], ["In", "4c", 0, 0.9627, 0.25], ["Sb", "4c", 0, 0.349, 0.25]], "relaxed_in": "r²SCAN+rVV10", "starting_structure": "a calculated one from the Alexandria database"}, "ground_state": {"method": "r²SCAN+rVV10", "program": "our DFT code", "energy_above_hull_meV_per_atom": 0, "magnetic_order": "none"}, "notes_on_the_results": {"notes": ["Part of In 5p lies far down, among the s bands, which pull its lower mark down to −9.0 eV, and can pull its centre too, which comes out at −3.73 eV, so neither is given as a value.", "Within 1.5 eV of the Fermi level the density of states, per eV and atom and averaged over about 0.1 eV, is highest (0.75) at the upper end of that range. Within 1.5 eV of the Fermi level it is lowest (0.032) at −0.20 eV."]}, "run_times": {"this_property": ["Our DFT code, r²SCAN+rVV10 single point with density of states, 2 runs (6 atoms, 567 k-points, 3,328-point k-mesh for the density of states): 27 to 35 s each on 16 vCPUs (AMD EPYC).", "Of these, the runs added for the analysis of the shells (methods run: r²SCAN+rVV10) used 9.3 vCPU-minutes.", "Of these, the runs added for the analysis of the Fermi level (methods run: r²SCAN+rVV10) used 7.2 vCPU-minutes.", "A calculation may also rest on runs that weren't added for it."]}}